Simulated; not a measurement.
{"formula": "Zr6PdZn5", "space_group": "Immm", "property": "magnetic moments under pressure", "method": {"name": "r²SCAN, from cells of slightly less and more volume with the shape and atoms relaxed, at 0 K", "program": "dft", "known_error": "In our tests of r²SCAN on three strongly magnetic metals, the net moment's fall with pressure was within 12% of the measured one in two of them, but three times too small in YFe₂, and in 29 crystals whose d ln m/d ln V was 1 or more, another meta-GGA found no magnetic order in half, and typically differed by a factor of two in the rest."}, "caution": "The crystal's structure or ground state is in some doubt; see the notes after the results.", "values": {"log_moment_slope_with_log_volume": 5.61, "hydrostatic_bulk_modulus_GPa": 117}, "structure": {"cell": {"a": 4.726, "b": 6.605, "c": 14.192}, "sites": [["Zr", "4g", 0, 0.2519, 0], ["Zr", "8l", 0, 0.2491, 0.3328], ["Pd", "2b", 0, 0.5, 0.5], ["Zn", "2c", 0.5, 0.5, 0], ["Zn", "4i", 0, 0, 0.1665], ["Zn", "4j", 0.5, 0, 0.3325]], "relaxed_in": "r²SCAN", "starting_structure": "a calculated one from the Alexandria database"}, "ground_state": {"method": "r²SCAN", "program": "dft", "energy_above_hull_meV_per_atom": 48, "magnetic_order": "antiferromagnetic", "kind_of_order_is_decided_in_this_method": false}, "notes_on_the_results": {"notes": ["With 2% less and more volume (steps of 0.02 in ln V), and the shape and atoms relaxed, in the same magnetic order, the pressure changes by +2.43 and −2.24 GPa, which is a bulk modulus of 117 GPa. Each 1% of volume changes a by 0.31%, b by 0.41% and c by 0.28%.", "The integral of the spin density's size, which is 0.12 μB per atom, changes by −11.99% when squeezed and by +10.46% when stretched, so d ln m/d ln V is 5.61.", "The remaining notes are on the crystal's structure and ground state.", "The magnetic order is undecided, since the lowest states are too close to rank with confidence. DFT often gives a metal weak moments that the real one lacks, so this one's may not be real."]}, "run_times": {"this_property": ["r²SCAN relaxation in a fixed cell, 6 runs (24 atoms, 216 k-points, spin-polarised): from 32 s (2 steps) to 2.0 min (3 steps) on 16 vCPUs, summing to 8.1 min."]}}